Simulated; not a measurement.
{"conductor": "Hf (hcp)", "boundary": "(20-25)[1-210] symmetric tilt boundary", "disorientation_deg": 72, "series": ["The resistance of grain boundaries in Hf (hcp): symmetric tilt about [1-210]", "The resistance of the (20-25)[1-210] symmetric tilt boundary in hcp conductors"], "method": "Landauer transmission at zero bias between two semi-infinite perfect crystals, from plane-wave PAW DFT in our DFT code, in r²SCAN, PBEsol, LAK (the meta-GGA of Lebeda, Aschebrock and Kümmel) and PBEsol+SOC (with spin–orbit coupling), all on one structure. The junction's potential comes from a slab of 136 atoms, with about 15 Å or more of each crystal, k-points that span 38 Å or more, a Gaussian smearing of 0.1 eV and no search for lower electronic states. Each crystal's potential comes from a bulk run of its own. The plane waves fade out smoothly around 330 eV in r²SCAN, 300 eV in PBEsol, 570 eV in LAK and 300 eV in PBEsol+SOC. The conductance per area, G, is averaged over the electrons' energies at 300 K, with the atoms at rest, and is summed over 486 inequivalent k-points in r²SCAN, which the program refined. With G₁ and G₂ the perfect crystals' ballistic conductances, the specific resistance is 1/G − (1/G₁ + 1/G₂)/2, a formula that takes the arriving electrons' directions to be randomised. 1 fΩ m² is 10⁻¹⁵ Ω m². In r²SCAN, PBEsol, LAK and PBEsol+SOC we left out the program's second self-consistent run, at 300 K and on refined k-points.", "structure_found_by": "The clean boundary is flat, ordered and at 0 K. 1,380 trials on interatomic potentials, ranked by the learned potential PET-MAD, proposed its forms. r²SCAN relaxed the best in a periodic bicrystal, whose boundaries are about 15 Å apart, and this is the lowest that ended soundly, or the simplest that ties with it. It was then set between two perfect crystals at r²SCAN's lattice, which were held at the offset of that bicrystal's grains, and r²SCAN relaxed the 26 Å between them again, in a slab with about 7 Å or more of each.", "tests": "On 15 ordered grain boundaries in 11 conductors, 25 Å of each crystal in the slab changed the resistance by at most 0.5%. Relaxing a region about 10 Å thicker around each of those boundaries changed its resistance by at most 2%. As a second code, SIESTA with TBtrans repeated 200 of our smaller ordered boundaries in PBEsol, on the same structures and by the same formula. Of those, 95 had a guest, and 183 were drawn at random. It gave no result on 2 more. Our DFT code's whole resistance differed from SIESTA's by a median 1.3%, and by at most 20%.", "lab_check": "This method missed its lab check. As a share of what measured polycrystals show for each boundary crossed, which is itself uncertain by up to twofold, the median resistance of clean coincidence boundaries was about 90% in Al, 20% in Cu and 20% in Ni. Against less certain measurements it was about 50% in Au and 80% in Mo. Aluminium's coherent twin resisted 9 times as much as in its one measurement, in each of two programs. Earlier studies by this method missed too, as real boundaries in bulk metals resisted more than the calculated ones.", "doubts": ["Some of these results are doubtful; see the notes after them."], "results": {"r²SCAN": {"specific_resistance_fOhm_m2": 1.64, "conductance_per_fOhm_m2": 0.2913, "perfect_crystal's_ballistic_conductance_per_fOhm_m2": 0.558, "percent_of_channels_reflected": 47.8, "program's_estimate_of_the_k_sum's_error_in_the_conductance_percent": 0.6}, "PBEsol": {"specific_resistance_fOhm_m2": 1.77, "conductance_per_fOhm_m2": 0.2856, "perfect_crystal's_ballistic_conductance_per_fOhm_m2": 0.577, "percent_of_channels_reflected": 50.5, "program's_estimate_of_the_k_sum's_error_in_the_conductance_percent": 0.7}, "LAK": {"specific_resistance_fOhm_m2": 1.57, "conductance_per_fOhm_m2": 0.2928, "perfect_crystal's_ballistic_conductance_per_fOhm_m2": 0.542, "percent_of_channels_reflected": 46.0, "program's_estimate_of_the_k_sum's_error_in_the_conductance_percent": 0.6}, "PBEsol+SOC": {"specific_resistance_fOhm_m2": 1.83, "conductance_per_fOhm_m2": 0.2777, "perfect_crystal's_ballistic_conductance_per_fOhm_m2": 0.563, "percent_of_channels_reflected": 50.7, "program's_estimate_of_the_k_sum's_error_in_the_conductance_percent": 0.7}}, "range_across_methods_as_percent_of_their_mean": 15.0, "resistivity_that_one_such_boundary_across_a_line_every_10_nm_would_add_uOhm_cm": {"r²SCAN": 16.4, "PBEsol": 17.7, "LAK": 15.7, "PBEsol+SOC": 18.3}, "copper_calculated_likewise": {"boundary": "Σ5 (210)[001] symmetric tilt boundary", "specific_resistance_fOhm_m2": {"r²SCAN": 0.142, "PBEsol": 0.14, "LAK": 0.146}, "this_boundary's_over_that": {"r²SCAN": 12, "PBEsol": 13, "LAK": 11}}, "the_boundary": {"about": "In r²SCAN, for the clean boundary in the periodic bicrystal. A bond joins atoms within 3.84 Å. An atom is disturbed if its neighbours lie, as a root mean square, over a tenth of the shortest bond from their places in either grain.", "lattice_constants_A": [3.198, 3.198, 5.047], "energy_J_m2": 0.725, "excess_volume_A3_per_A2": 0.12, "repeat's_area_A2": 54.8, "the_boundary's_plane_is": "a mirror", "disturbed_atoms_per_nm2": 14.6, "net_bonds_missing_per_nm2": 1.8, "shortest_distances_A": {"bicrystal": {"Hf–Hf": 2.95}, "bulk": {"Hf–Hf": 3.13}}}, "its_electrons": {"method": "r²SCAN", "percent_reflected_at_0.15_eV_below_the_Fermi_level_at_it_and_0.15_eV_above": [48, 48, 50]}, "structure": {"repeat_in_the_plane_A": [[3.1985, 0.0, 0.0], [-1.5992, 17.1373, 0.0]], "lower_crystal": {"fills_the_heights_below_A": 1.691, "vectors_A": [[-3.1985, 0.0, 0.0], [1.5992, -17.1373, 0.0], [0.0, -7.4494, 0.8157]], "atoms_A": [["Hf", 0.0, 3.728, 8.557], ["Hf", 1.599, 5.96, 7.061]]}, "atoms_between_A": [["Hf", 1.599, 11.904, 2.031], ["Hf", 1.599, 16.388, 2.164], ["Hf", 1.599, 4.469, 2.853], ["Hf", 1.599, 8.921, 2.986], ["Hf", 0.0, 14.149, 3.643], ["Hf", 1.599, 1.509, 3.798], ["Hf", 0.0, 6.698, 4.498], ["Hf", 0.0, 11.146, 4.611], ["Hf", 1.599, 16.41, 5.258], ["Hf", 0.0, 3.744, 5.459], ["Hf", 1.599, 8.907, 6.146], ["Hf", 1.599, 13.401, 6.206], ["Hf", 1.599, 1.529, 6.921], ["Hf", 1.599, 5.95, 7.112], ["Hf", 0.0, 11.151, 7.719], ["Hf", 0.0, 15.692, 7.808], ["Hf", 0.0, 3.765, 8.642], ["Hf", 0.0, 8.109, 8.75], ["Hf", 1.599, 13.441, 9.236], ["Hf", 0.0, 0.848, 9.497], ["Hf", 1.599, 10.313, 10.27], ["Hf", 1.599, 5.933, 10.381], ["Hf", 0.0, 15.715, 10.842], ["Hf", 1.599, 3.116, 11.328], ["Hf", 0.0, 12.613, 11.733], ["Hf", 0.0, 8.126, 11.94], ["Hf", 0.0, 0.848, 12.539], ["Hf", 0.0, 5.223, 13.213], ["Hf", 1.599, 10.505, 13.26], ["Hf", 1.599, 14.846, 13.259], ["Hf", 1.599, 2.918, 14.802], ["Hf", 1.599, 7.562, 14.802], ["Hf", 0.0, 12.694, 14.802], ["Hf", 0.0, 16.962, 14.802], ["Hf", 1.599, 14.846, 16.345], ["Hf", 1.599, 10.505, 16.344], ["Hf", 0.0, 5.223, 16.391], ["Hf", 0.0, 0.848, 17.065], ["Hf", 0.0, 8.126, 17.664], ["Hf", 0.0, 12.613, 17.87], ["Hf", 1.599, 3.116, 18.276], ["Hf", 0.0, 15.715, 18.762], ["Hf", 1.599, 5.933, 19.223], ["Hf", 1.599, 10.313, 19.333], ["Hf", 0.0, 0.848, 20.106], ["Hf", 1.599, 13.441, 20.368], ["Hf", 0.0, 8.109, 20.854], ["Hf", 0.0, 3.765, 20.962], ["Hf", 0.0, 15.692, 21.795], ["Hf", 0.0, 11.151, 21.885], ["Hf", 1.599, 5.95, 22.492], ["Hf", 1.599, 1.529, 22.683], ["Hf", 1.599, 13.401, 23.398], ["Hf", 1.599, 8.907, 23.458], ["Hf", 0.0, 3.744, 24.145], ["Hf", 1.599, 16.41, 24.345], ["Hf", 0.0, 11.146, 24.993], ["Hf", 0.0, 6.698, 25.106], ["Hf", 1.599, 1.509, 25.806], ["Hf", 0.0, 14.149, 25.961], ["Hf", 1.599, 8.921, 26.618], ["Hf", 1.599, 4.469, 26.751], ["Hf", 1.599, 16.388, 27.44], ["Hf", 1.599, 11.904, 27.573]], "upper_crystal": {"fills_the_heights_above_A": 27.913, "vectors_A": [[3.1985, 0.0, 0.0], [-1.5992, 17.1373, 0.0], [0.0, 7.4494, 0.8157]], "atoms_A": [["Hf", 1.599, 13.409, 23.358], ["Hf", 0.0, 11.177, 21.863]]}}, "notes_on_the_results": {"doubts": ["Few or none of the search's random starts led straight to this form, so a lower one may well exist."]}, "run_times": ["r²SCAN relaxation between two leads, in our DFT code (100 atoms): 290 s on 32 vCPUs (AMD EPYC 9755).", "r²SCAN transmission in our DFT code (136 atoms): 102 s on one H100.", "PBEsol transmission in our DFT code (136 atoms): 103 s on one H100.", "LAK transmission in our DFT code (136 atoms): 4,083 s on 32 vCPUs (Intel Xeon).", "PBEsol+SOC transmission in our DFT code (136 atoms): 831 s on one H100."]}